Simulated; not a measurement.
{"formula": "HfSe", "space_group": "P6_3/mmc", "property": "optical response and colour of a metal", "method": {"name": "r²SCAN", "program": "dft", "known_error": "In our tests on 21 metals, its reflectance near 633 nm missed the measured one by 4 percentage points in the median, but by 19 to 28 in copper, TiN and AuAl₂, and in an earlier test by 38 in VN."}, "notes": ["The spectrum is that of independent particles, without local fields or spin–orbit coupling. The free electrons' damping isn't calculated, but taken as 0.1 eV. The transitions between bands are smeared by 0.1 eV, and their lifetimes, which would smooth peaks and dips, are left out.", "A reflectance is a flat surface's at normal incidence, and the colour is that of its mirror reflection in daylight. They and ε are means over polarisations. The film is free-standing and has that mean ε, and the sunlight is AM1.5G. The sphere is far smaller than the wavelength, and a value for a range is a mean over photon energy.", "The lowest plasmon is taken as the first energy at which ε₁ rises through zero with an ε₂ under 2, or under 5 if that zero is sharp. The strongest peak of energy loss can lie far higher. Over 8 eV ε₁ often grazes zero, so the plasmon can be many eV wide, and another zero could have counted. Its energy hasn't been tested against measurement."], "structure": {"cell": {"a": 3.45, "c": 7.449}, "sites": [["Hf", "2a", 0, 0, 0], ["Se", "2c", "1/3", "2/3", 0.25]], "relaxed_in": "r²SCAN", "starting_structure": "a calculated one from the Open Quantum Materials Database"}, "values": {"unscreened_plasma_energy_of_free_electrons_eV": 3.58, "polarisation_of_plasmon_and_onset": "none, as they are those of the mean ε", "lowest_plasmon_eV": 20.63, "interband_onset_eV": null, "reflectance_percent": {"450 nm": 48, "550 nm": 47, "633 nm": 50, "650 nm": 51}, "permittivity_at_633_nm": {"ε1": 1.4, "ε2": 17}, "interband_ε2": {"0.5 eV": 37, "0.75 eV": 36, "1 eV": 33, "1.25 eV": 26, "1.5 eV": 22, "2 eV": 17, "3 eV": 12, "5 eV": 8.5}, "colour_CIELAB": {"L*": 74, "a*": 2, "b*": 0, "C*": 2}, "sunlight_absorbed_by_an_opaque_piece_percent": 47, "daylight_through_a_10_nm_film_percent": 28, "width_of_hyperbolic_range_eV": 0.0, "absorption_of_a_small_sphere_in_water_um2_per_um3": {"400 to 700 nm": 16, "700 to 1350 nm": 5.7}, "mean_interband_ε2_from_800_to_2500_nm": 31}, "ground_state": {"method": "r²SCAN", "program": "dft", "energy_above_hull_meV_per_atom": 135, "magnetic_order": "none"}, "notes_on_the_results": {"notes": ["The free electrons' plasma energy is 3.58 eV (3.5 across c and 3.7 along c). The mean ε₁ first rises through zero at 0.70 eV, but with an ε₂ of 41 that is too damped to count as a plasmon. The lowest zero that is sharp, or has little loss, is the plasmon at 20.63 eV.", "Up to 8 eV, the mean ε₂ of the transitions between bands has a local peak of 10 at 6.0 eV. It is already over 1 at 0.3 eV, the lowest energy that is looked at, so no onset is given. A clear window, in which it stays under 1 just above the plasmon, is looked for only where the plasmon lies under 5 eV.", "The absorption of a small sphere of it in water has no strong, clear peak between 0.5 and 5 eV, but rises to 46 μm² per μm³ by 5 eV. The sphere's plasmon needs ε₁ near −3.5 and a small ε₂.", "From 2.78 eV to 3.93 eV, ε₁ is negative for one polarisation and positive for another, and that is the widest of several such stretches. But to count as hyperbolic it has to be larger in size than ε₂ in both, and no such range is 0.05 eV wide. Within that stretch it comes nearest at 3.68 eV, where ε is −1.6 + 9.6i across c and 2.2 + 7.2i along c.", "The remaining notes are on the crystal's structure and ground state.", "The crystal lies 135 meV per atom above another structure of this formula, one built by analogy with a form of ZrSe, in space group P-6m2."]}, "run_times": {"this_property": ["r²SCAN single point with independent-particle optics (4 atoms, 1,014 k-points, 77 bands, k·p interpolation between the k-points): 51 s on 4 vCPUs (AMD EPYC)."]}}